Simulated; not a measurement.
{"material": "amorphous Zr₀.₉Si₀.₁O₂ on Ga₂AsP", "family": "amorphous insulators on silicon, germanium and other cubic channels", "design": {"channel": "Ga2AsP", "host": "Zr", "guest": "Si", "share": 0.1, "nitrogen": 0}, "what": "one cell of amorphous Zr₀.₉Si₀.₁O₂", "formula": "Zr30O66Si3", "method": "Quenched from the melt with the learned potential PET-MAD, which also gave the vibrations, and relaxed with its cell in r²SCAN (our DFT code). The gap with vibrations is from one snapshot, so its difference from the gap at rest is noisy. A gap is at Γ. It passes over one filled level for every 20 anions, and up to as many empty ones that are spread over fewer than ten atoms. The optical permittivity is from r²SCAN in VASP.", "check_against_measurements": {"summary": "This method failed its check, against internal photoemission from one group on 12 channels and photoemission from seven groups on silicon. Between channels, a change in the insulator's conduction edge over the channel's valence edge was 0.68 eV off (root mean square), where 0.5 was allowed and predicting no change gives 0.70. A change of insulator was 0.69 eV off for electrons, against 0.64, and 0.87 for holes, against 0.92. Without silica, both were about twice as far off as predicting no change. Against internal photoemission, the conduction edges of insulators other than silica lay 0.5 eV too low on silicon, on average, and 0.5 eV too high on germanium. Barriers for holes were 0.7 eV too high on average, and Al₂O₃'s and HfO₂'s on silicon 0.9 to 2.3 eV too high. Nine of the alloy channels weren't compared, SiGe among them. The channel's gap, which the barrier for electrons subtracts, is unchecked, as are the density, the permittivity and the bonds.", "properties": {}}, "caveats": ["By our own rule, a cell is partly crystallised if its cations' strongest Bragg peak is over half a perfect crystal's. Glassy ones have 0.15 to 0.4 of it, and some lie between.", "The hybrid's gaps of these glasses can miss those of real films by about 2 eV either way. Silica's is 9.9 eV against a measured 8.9 (Afanas'ev and Stesmans, 2000)."], "quench_ps": 14.1, "partly_crystallised": false, "density_g_cm3": 4.902, "optical_permittivity_zz": 4.198, "gap_ev": {"r2scan": 4.511, "hse06": 5.616, "dielectric_dependent_pbe0": 6.271, "dielectric_dependent_pbe0_with_vibrations": 5.688}, "cations": {"Si": {"anions_around": 4.0, "median_bond_angstrom": 1.631}, "Zr": {"anions_around": 6.367, "median_bond_angstrom": 2.123}}, "largest_force_left_ev_angstrom": 0.02, "structure_from_learned_potential": {"lattice_angstrom": [[10.974, 0.0, 0.0], [0.0, 10.974, 0.0], [0.0, 0.0, 10.974]], "sites_fractional": [["O", 0.3351, 0.5805, 0.4027], ["Zr", 0.2224, 0.2546, 0.2984], ["Zr", 0.8058, 0.18, 0.0935], ["Zr", 0.808, 0.5151, 0.3624], ["O", 0.5025, 0.9579, 0.9081], ["O", 0.8141, 0.137, 0.8963], ["O", 0.877, 0.7738, 0.5748], ["Zr", 0.1429, 0.1802, 0.0272], ["Zr", 0.301, 0.4498, 0.5223], ["Zr", 0.5531, 0.6156, 0.6722], ["O", 0.1014, 0.3384, 0.9239], ["O", 0.4523, 0.2104, 0.5791], ["Zr", 0.3461, 0.1497, 0.735], ["Zr", 0.4667, 0.1344, 0.0104], ["O", 0.2152, 0.8913, 0.7633], ["O", 0.2249, 0.1065, 0.1778], ["O", 0.9891, 0.1063, 0.105], ["O", 0.0046, 0.7328, 0.7857], ["Zr", 0.5787, 0.326, 0.6817], ["O", 0.0563, 0.1151, 0.8689], ["Zr", 0.3857, 0.8214, 0.8202], ["Si", 0.6859, 0.472, 0.8843], ["O", 0.4058, 0.962, 0.6697], ["O", 0.2435, 0.7815, 0.9808], ["O", 0.4502, 0.2749, 0.1185], ["O", 0.8498, 0.3427, 0.4336], ["O", 0.4644, 0.4563, 0.5987], ["O", 0.2983, 0.133, 0.9206], ["O", 0.1754, 0.5365, 0.6273], ["Zr", 0.5482, 0.8575, 0.0781], ["O", 0.7569, 0.3623, 0.8063], ["O", 0.5555, 0.4756, 0.8132], ["Zr", 0.3084, 0.9484, 0.2728], ["O", 0.143, 0.7651, 0.5359], ["O", 0.6614, 0.4404, 0.0251], ["O", 0.6704, 0.0034, 0.6622], ["O", 0.7214, 0.296, 0.2251], ["Zr", 0.0206, 0.6651, 0.6137], ["O", 0.9808, 0.4507, 0.7564], ["O", 0.4481, 0.5411, 0.1705], ["O", 0.646, 0.0916, 0.0373], ["O", 0.141, 0.9933, 0.4144], ["Zr", 0.1763, 0.4499, 0.7909], ["O", 0.5774, 0.7956, 0.7231], ["O", 0.4363, 0.9969, 0.1399], ["O", 0.165, 0.5992, 0.1328], ["Zr", 0.0618, 0.1573, 0.5262], ["O", 0.0509, 0.1913, 0.3381], ["O", 0.6191, 0.5104, 0.3228], ["Si", 0.7565, 0.8246, 0.3281], ["O", 0.0222, 0.9839, 0.6353], ["O", 0.7135, 0.8531, 0.9742], ["Zr", 0.7557, 0.192, 0.3937], ["O", 0.8992, 0.3324, 0.0269], ["O", 0.7041, 0.9084, 0.444], ["O", 0.9289, 0.4946, 0.2336], ["O", 0.4745, 0.7269, 0.9712], ["O", 0.5455, 0.7084, 0.5031], ["O", 0.3813, 0.6745, 0.7217], ["Zr", 0.3357, 0.6233, 0.0519], ["O", 0.8879, 0.8688, 0.2774], ["O", 0.1795, 0.3134, 0.4745], ["O", 0.2814, 0.3238, 0.7196], ["O", 0.8156, 0.0875, 0.2501], ["O", 0.6411, 0.8122, 0.2326], ["Zr", 0.9987, 0.017, 0.275], ["Zr", 0.2299, 0.9172, 0.5631], ["Zr", 0.0456, 0.9379, 0.8136], ["Zr", 0.9373, 0.2709, 0.845], ["O", 0.7095, 0.2529, 0.5857], ["Zr", 0.0228, 0.4673, 0.0913], ["O", 0.3975, 0.3345, 0.3736], ["O", 0.5772, 0.1579, 0.3838], ["Zr", 0.8498, 0.4, 0.6168], ["O", 0.1387, 0.8844, 0.2114], ["Zr", 0.6907, 0.0016, 0.854], ["O", 0.1541, 0.3362, 0.1485], ["Zr", 0.5708, 0.3989, 0.1764], ["O", 0.216, 0.1046, 0.6167], ["O", 0.8474, 0.9108, 0.7879], ["Zr", 0.0943, 0.7658, 0.0815], ["O", 0.5173, 0.1982, 0.8183], ["O", 0.9562, 0.6355, 0.0218], ["O", 0.9846, 0.873, 0.9818], ["O", 0.9563, 0.2385, 0.6573], ["O", 0.7793, 0.6875, 0.3702], ["O", 0.3797, 0.8866, 0.4411], ["Zr", 0.5462, 0.8885, 0.5639], ["O", 0.6932, 0.4961, 0.6118], ["O", 0.3442, 0.1156, 0.3727], ["O", 0.2786, 0.5236, 0.9168], ["Zr", 0.4786, 0.6521, 0.3317], ["Zr", 0.8403, 0.9416, 0.5926], ["Si", 0.448, 0.2044, 0.4294], ["O", 0.9252, 0.5379, 0.5159], ["O", 0.3965, 0.7754, 0.2085], ["O", 0.8947, 0.0745, 0.4642], ["O", 0.7469, 0.6037, 0.8581], ["Zr", 0.8566, 0.7433, 0.9043]]}, "structure_after_r2scan": {"lattice_angstrom": [[10.519, 0.283, 0.452], [0.283, 11.458, -0.229], [0.452, -0.229, 10.929]], "sites_fractional": [["O", 0.3326, 0.5519, 0.4133], ["Zr", 0.2518, 0.2594, 0.2768], ["Zr", 0.799, 0.1504, 0.0845], ["Zr", 0.8134, 0.5156, 0.3491], ["O", 0.4858, 0.9534, 0.9253], ["O", 0.836, 0.094, 0.8822], ["O", 0.9077, 0.7846, 0.5437], ["Zr", 0.1157, 0.2043, 0.0328], ["Zr", 0.3103, 0.422, 0.5337], ["Zr", 0.5414, 0.6168, 0.6804], ["O", 0.0758, 0.3831, 0.9287], ["O", 0.4251, 0.2426, 0.5775], ["Zr", 0.3099, 0.1958, 0.7479], ["Zr", 0.4301, 0.1162, 0.0403], ["O", 0.1858, 0.9035, 0.7885], ["O", 0.2468, 0.1213, 0.1512], ["O", 0.0058, 0.0713, 0.0825], ["O", 0.0128, 0.6696, 0.7576], ["Zr", 0.5714, 0.3341, 0.6956], ["O", 0.0796, 0.1564, 0.8463], ["Zr", 0.3654, 0.8267, 0.8377], ["Si", 0.6784, 0.4731, 0.8967], ["O", 0.3957, 0.9377, 0.6836], ["O", 0.2381, 0.7857, 0.9941], ["O", 0.4269, 0.2708, 0.137], ["O", 0.8502, 0.3464, 0.4119], ["O", 0.4703, 0.462, 0.6087], ["O", 0.2891, 0.1603, 0.9304], ["O", 0.1799, 0.5376, 0.6174], ["Zr", 0.5509, 0.8419, 0.0844], ["O", 0.7486, 0.3588, 0.8098], ["O", 0.5479, 0.4884, 0.8266], ["Zr", 0.3151, 0.9421, 0.2986], ["O", 0.1792, 0.77, 0.5319], ["O", 0.6504, 0.426, 0.0321], ["O", 0.6693, 0.9911, 0.6641], ["O", 0.7013, 0.269, 0.2234], ["Zr", 0.0423, 0.6638, 0.5707], ["O", 0.9729, 0.4418, 0.742], ["O", 0.4346, 0.5356, 0.1749], ["O", 0.6304, 0.1027, 0.0163], ["O", 0.1474, 0.9909, 0.4225], ["Zr", 0.1391, 0.5099, 0.7975], ["O", 0.5771, 0.7861, 0.7258], ["O", 0.4514, 0.9858, 0.1658], ["O", 0.1554, 0.635, 0.1691], ["Zr", 0.0782, 0.1587, 0.5134], ["O", 0.0709, 0.1821, 0.3214], ["O", 0.6183, 0.5093, 0.3198], ["Si", 0.7756, 0.8161, 0.3128], ["O", 0.0228, 0.9972, 0.6444], ["O", 0.7126, 0.848, 0.9658], ["Zr", 0.7591, 0.1957, 0.3918], ["O", 0.9105, 0.273, 0.0257], ["O", 0.7194, 0.8953, 0.4377], ["O", 0.9098, 0.4869, 0.1941], ["O", 0.4777, 0.7221, 0.975], ["O", 0.5339, 0.7003, 0.5082], ["O", 0.3604, 0.6731, 0.754], ["Zr", 0.3356, 0.635, 0.0623], ["O", 0.914, 0.8557, 0.2479], ["O", 0.1854, 0.3072, 0.4631], ["O", 0.2533, 0.36, 0.7299], ["O", 0.8223, 0.0773, 0.2462], ["O", 0.6629, 0.811, 0.22], ["Zr", 0.0095, 0.0212, 0.2739], ["Zr", 0.224, 0.924, 0.5938], ["Zr", 0.0086, 0.9847, 0.8354], ["Zr", 0.9399, 0.2903, 0.8345], ["O", 0.7089, 0.2682, 0.5779], ["Zr", 0.0665, 0.497, 0.0893], ["O", 0.4284, 0.3227, 0.3662], ["O", 0.5874, 0.1291, 0.4132], ["Zr", 0.8569, 0.4034, 0.5977], ["O", 0.1558, 0.9025, 0.2065], ["Zr", 0.6815, 0.9842, 0.8531], ["O", 0.155, 0.3472, 0.1522], ["Zr", 0.5563, 0.3879, 0.1887], ["O", 0.226, 0.1117, 0.6149], ["O", 0.8525, 0.8868, 0.7728], ["Zr", 0.0702, 0.7845, 0.0991], ["O", 0.4936, 0.2125, 0.7985], ["O", 0.9792, 0.6416, 0.0069], ["O", 0.9776, 0.8601, 0.9646], ["O", 0.9547, 0.242, 0.6437], ["O", 0.8008, 0.6845, 0.3504], ["O", 0.3932, 0.898, 0.4533], ["Zr", 0.5486, 0.8752, 0.567], ["O", 0.7062, 0.5127, 0.6219], ["O", 0.3477, 0.12, 0.3689], ["O", 0.2369, 0.5362, 0.9539], ["Zr", 0.466, 0.6383, 0.3428], ["Zr", 0.8513, 0.9423, 0.5821], ["Si", 0.4517, 0.1963, 0.4339], ["O", 0.9431, 0.5315, 0.4915], ["O", 0.3997, 0.7676, 0.2233], ["O", 0.9011, 0.0757, 0.457], ["O", 0.7546, 0.5913, 0.8886], ["Zr", 0.8698, 0.7287, 0.8877]]}, "run_times": ["r²SCAN and HSE06 on the channel's crystal in our DFT code (8 atoms): 49 s on 16 vCPUs (AMD EPYC).", "melt, quench and vibrations of the glass with PET-MAD, 6 runs (99 atoms): 1,009 to 1,249 s each on 4 vCPUs (Intel Xeon).", "r²SCAN relaxation of the glass in our DFT code, 6 runs (99 atoms): 98 to 351 s each on 16 vCPUs (AMD EPYC, Intel Xeon).", "levels of the glass in our DFT code, once with HSE06 and twice with dielectric-dependent PBE0, 6 runs (99 atoms): 183 to 368 s each on 16 vCPUs (AMD EPYC).", "melt and quench of the insulator on the channel with PET-MAD, 10 runs (220 atoms): 783 to 2,062 s each on 16 vCPUs (AMD EPYC, Intel Xeon).", "r²SCAN relaxation of the stack in our DFT code, 10 runs (220 atoms): 161 to 301 s each on 16 vCPUs (AMD EPYC)."]}